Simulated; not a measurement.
{"formula": "Tl3Ac3US8", "space_group": "R-3m", "property": "refractive index and optical absorption", "method": {"name": "r²SCAN+rVV10 by independent particles, moved to HSE06's gap, without excitons, local fields, phonons or spin–orbit coupling", "program": "dft", "known_error": "We have no test on magnets, and in our tests on 54 other crystals with direct gaps over 1.2 eV, it missed the refractive index measured below the gap by 3% on average."}, "notes": ["Spin–orbit coupling, which is left out, splits a partly filled f shell, and may change the gap and this spectrum markedly.", "The onsets share the error of HSE06's gap. We have no test on such magnets, and in our tests on four magnetic dioxides of actinides HSE06 missed the measured gap by 0.3 eV on average.", "Coordinates of k are in the reciprocal axes of the conventional cell.", "The remaining notes are on the crystal's structure and ground state.", "A partly filled 5f shell has several states in r²SCAN, and a calculation can end in one that is up to 0.1 eV per atom above the lowest, with another gap and another ranking of the magnetic orders.", "The ground state's moments on uranium are the spins alone, without the orbital moments that spin–orbit coupling brings. The real moments on uranium, and their order, may be quite different, or they may vanish.", "r²SCAN puts the filled 5f levels of uranium too high and the empty ones too low, so the real gap may be much wider than r²SCAN's.", "r²SCAN+rVV10 can choose the wrong magnetic order, or give one to a crystal that really has none."], "caution": "Some of these results are doubtful; see the notes after them.", "structure": {"cell": {"a": 8.686, "c": 21.983}, "sites": [["Tl", "9d", 0.5, 0, 0.5], ["Ac", "9e", 0.5, 0, 0], ["U", "3a", 0, 0, 0], ["S", "6c", 0, 0, 0.2616], ["S", "18h", 0.1537, 0.8463, 0.0669]], "relaxed_in": "r²SCAN+rVV10", "starting_structure": "a calculated one from the Alexandria database"}, "values": {"refractive_index_at_long_wavelengths": 2.21, "electronic_permittivity": 4.88, "refractive_index_at_589_nm": 2.29, "refractive_index_at_589_nm_by_polarisation": {"across c": 2.32, "along c": 2.25}, "birefringence_at_long_wavelengths": 0.055, "birefringence_at_589_nm": 0.073, "abbe_number": null, "onset_of_direct_absorption_at_1_per_μm_eV": 2.68, "onset_above_band_gap_eV": 0.36, "onset_of_direct_absorption_at_10_per_μm_eV": 4.86, "direct_absorption_at_589_nm_per_μm": 0, "efficiency_of_an_ideal_solar_cell_0.5_μm_thick_by_direct_absorption_percent": 4.8}, "ground_state": {"method": "r²SCAN+rVV10", "program": "dft", "energy_above_hull_meV_per_atom": 99, "magnetic_order": "ferromagnetic"}, "notes_on_the_results": {"notes": ["Every transition is moved up by 1.88 eV, which makes the least direct gap 2.64 eV, as in HSE06. The band gap in HSE06 is 2.32 eV, and without phonons nothing is absorbed between the two.", "The transition across r²SCAN+rVV10's least direct gap, at the zone-boundary point k = (0.5, 0, 0.5), is forbidden or nearly so: its Kane energy 2|p|²/m is under 0.01 eV. The first transition at that point whose mean Kane energy is 1 eV or more lies 2.55 eV higher.", "Some polarisation reaches 1 per μm at 2.65 eV, but from 3.00 to 3.47 eV none does, and only at 4.20 eV do they all. By axis, it is first reached at 2.66 eV across c and 4.20 eV along c. In between, the strongest absorption falls back to 0.07 per μm, at 3.43 eV.", "Up to 10 eV, the mean ε₂, smoothed by 0.1 eV, has peaks of 0.33 at 2.8 eV and 11 at 7.0 eV.", "The mean index rises by 0.0818 from 656 to 486 nm, for an Abbe number of 15.8, which doesn't count, since the crystal absorbs at or near those wavelengths.", "Sunlight (AM1.5G) offers 8.7 mA/cm² above the band gap of 2.32 eV, of which a film 500 nm thick on a mirror, with no reflection at its front, absorbs 2.6 by direct transitions. With only the radiative loss of a perfect absorber with that gap, a film's efficiency would be 4.8%. With so indirect a gap a real film also absorbs with a phonon's help, as silicon does, and could be far more efficient. That is as uncertain as the absorption near the edge.", "The shift exceeds the gap that it corrects, so the strength of the absorption near the edge is uncertain. Where that absorption is strong, the index is uncertain too, even at long wavelengths. In a magnet one shift for all transitions is crude, and those within an ion's own shell, which colour many such crystals, are missing. Its magnetic order, with its orbitals, has less symmetry than the given structure, and so adds to any difference between polarisations. Domains, or warmth, would average that part out. With Tl and uranium, spin–orbit coupling could lower the edge by anything from almost nothing to about 1.2 eV, and no value from this spectrum is corrected for that. If p, d or f levels of Tl and uranium form a band edge, spin–orbit coupling mixes them, which can brighten a weak or forbidden transition, though not one that parity forbids, and can shrink the spread between polarisations. r²SCAN+rVV10 misplaces the f levels of uranium, so the transitions from or to them are unreliable.", "The order of its spins splits polarisations that the given structure makes alike, so the spread of the onsets is unsure, and the birefringence may owe something to that order.", "A weaker band lies below the main absorption, and the onset at 1 per μm may be either's.", "The remaining notes are on the crystal's structure and ground state.", "A distortion to a lower symmetry strains the crystal by up to 0.2% and shifts atoms by up to 0.01 Å, which is averaged out in the structure that is given."]}, "run_times": {"this_property": ["HSE06 single point with band energies, with its SCF unconverged, 2 runs (15 atoms, 16 k-points, bands at 3 k-points, spin-polarised): 96 s to 2.6 min each on 32 vCPUs (Intel Xeon).", "PBEsol+U single point, 2 runs (15 atoms, 6 k-points, spin-polarised): 25 to 65 s each on 4 vCPUs (Intel Xeon).", "PBEsol+U search for the lowest filling of the orbitals (15 atoms, 6 k-points, spin-polarised, light settings): 4.8 min on 4 vCPUs (Intel Xeon).", "HSE06 single point with band energies (15 atoms, 16 k-points, bands at 3 k-points, spin-polarised): 27 min on 32 vCPUs (Intel Xeon).", "r²SCAN+rVV10 single point with independent-particle optics (15 atoms, 96 k-points, 131 empty bands, k·p interpolation between the k-points, spin-polarised): 19 min on 32 vCPUs (Intel Xeon).", "r²SCAN+rVV10 single point with independent-particle optics (15 atoms, 96 k-points, 1 k-point for the optics, 73 empty bands, spin-polarised): 6.0 min on 16 vCPUs (Intel Xeon).", "Together these used 29 vCPU-hours."]}}